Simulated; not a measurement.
{"formula": "CaAgGa4", "space_group": "Cmcm", "property": "Bader charges", "method": {"name": "r²SCAN, with Bader's analysis of the density", "program": "our DFT code", "known_error": "In our tests on over 100 crystals, our DFT code's and VASP's mean charges of an element differed by 0.01 e in the median, and by about 0.3 e at most, in perchlorates, where our DFT code's match a calculation with all the electrons."}, "notes": ["Sites are numbered by element in the order of the structure's list, and are given only where an element's atoms differ by 0.05 e or more.", "A Bader charge is not an oxidation state: in a salt it's usually smaller, and in an alloy it also counts how the atoms share the space.", "Our own script averages the atoms' charges, and gives any maximum of the density on a bond between two like atoms of a non-metal or metalloid to those atoms.", "Electrons between the atoms, as in an electride, count as an atom's unless the density has a maximum there."], "structure": {"cell": {"a": 4.318, "b": 15.763, "c": 6.824}, "sites": [["Ca", "4c", 0, 0.3758, 0.25], ["Ag", "4c", 0, 0.727, 0.25], ["Ga", "4a", 0, 0, 0], ["Ga", "4c", 0, 0.5614, 0.25], ["Ga", "8f", 0, 0.1679, 0.0556]], "relaxed_in": "r²SCAN", "starting_structure": "a calculated one from the Alexandria database"}, "values": {"mean_charges_e": {"Ca": 1.37, "Ag": -0.66, "Ga": -0.18}, "charges_of_unlike_sites_e": {"Ga1": -0.24, "Ga2": -0.2, "Ga3": -0.13}, "mean_basin_volumes_Å3": {"Ca": 14.0, "Ag": 21.2, "Ga": 20.2}}, "ground_state": {"method": "r²SCAN", "program": "our DFT code", "energy_above_hull_meV_per_atom": 90, "magnetic_order": "none"}, "run_times": {"this_property": ["Our DFT code, r²SCAN single point with Bader charges (12 atoms, 384 k-points): 24 s on 16 vCPUs (Intel Xeon)."]}}